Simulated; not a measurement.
{"formula": "Sr5Rh2", "space_group": "C2/c", "property": "electric field gradients and quadrupole couplings", "method": {"name": "r²SCAN", "program": "dft", "known_error": "In our tests on 74 crystals, 83 quadrupole couplings of various elements lay typically 10% from the measured ones, and within 25% four times in five, though small ones can be far off."}, "notes": ["The gradients are for atoms at rest. Vzz is the tensor's principal value of largest size. A coupling is the size of eQVzz/h, for the isotope's tabulated quadrupole moment Q (Stone, IAEA, INDC(NDS)-0833, 2021). A site's number counts its element's sites in the structure's order."], "caution": "Some of these results are doubtful; see the notes after them.", "values": {"sites": {"Sr1": {"Vzz_1e21_V_per_m2": -3.16, "asymmetry": 0.14, "Vzz_axis": "at 72° to its shortest bond (to Rh)", "isotope": "87Sr", "quadrupole_coupling_size_MHz": 23.3, "highest_NQR_line_MHz": 3.87}, "Sr2": {"Vzz_1e21_V_per_m2": -4.06, "asymmetry": 0.54, "Vzz_axis": "at 18° to its shortest bond (to Rh)", "isotope": "87Sr", "quadrupole_coupling_size_MHz": 29.9, "highest_NQR_line_MHz": 4.87}, "Sr3": {"Vzz_1e21_V_per_m2": 4.39, "asymmetry": 0.57, "Vzz_axis": "at 81° to its shortest bond (to Rh)", "isotope": "87Sr", "quadrupole_coupling_size_MHz": 32.4, "highest_NQR_line_MHz": 5.25}, "Rh": {"Vzz_1e21_V_per_m2": 1.69, "asymmetry": 0.98}}}, "structure": {"cell": {"a": 17.177, "b": 7.036, "c": 7.988, "beta": 96.68}, "sites": [["Sr", "4e", 0, 0.0625, 0.25], ["Sr", "8f", 0.0896, 0.3976, 0.9139], ["Sr", "8f", 0.2142, 0.0788, 0.325], ["Rh", "8f", 0.1114, 0.2195, 0.5832]], "relaxed_in": "r²SCAN", "starting_structure": "a calculated one from the Alexandria database"}, "ground_state": {"method": "r²SCAN", "program": "dft", "energy_above_hull_meV_per_atom": 0, "magnetic_order": "none"}, "notes_on_the_results": {"notes": ["At Rh, a coarser mesh of k-points may change the gradient by up to a quarter, or by 0.04 × 10²¹ V/m² where it is small.", "Where the asymmetry is near 1, Vzz's sign and axis say little."]}, "run_times": {"this_property": ["r²SCAN single point with electric field gradients, 2 runs (14 atoms): 13 s (192 k-points) and 28 s (420 k-points) on 16 vCPUs (AMD EPYC)."]}}